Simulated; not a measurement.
{"material": "amorphous SiO₂/largely crystalline HfO₂ with an oxide layer of 50% Bi and 50% Rb", "family": "dipole layers between amorphous silica and largely crystalline hafnia", "design": {"dopant": "Rb", "codopant": "Bi", "share": 50}, "added_cations_1e14_per_cm2": {"Bi": 3.63, "Rb": 3.63}, "method": "Learned potentials made this structure. NEP89 quenched the two films, and PET-MAD relaxed them, and then, with every mass set to 25 u, melted the middle of the stack at 5000 K, held it at 3200 K for 4.5 ps, cooled it to 1400 K in 9 ps and then to 100 K, and relaxed it. r²SCAN at 500 eV (PAW, Γ point, dipole correction) then relaxed it for up to 12 steps, towards 0.12 eV/Å. Atoms tagged 0 stayed where the potentials put them, and those tagged 2 moved as one body. The undoped stacks' and crystalline oxides' values were calculated beforehand in the DFT code, with the same PAW files. A threshold shift is the vacuum step of a blank, which is the same stack with a layer of HfO₂, less this stack's.", "check_against_measurements": "This method missed its check: for six elements, differences between mean shifts were 0.32 V off, where 0.25 was allowed and predicting no change gives 0.44. That supports a large change's direction, and not its size. The other quantities are unchecked. No measured shift was compared for Bi. No measured shift was compared for Rb.", "limits": "There is no silicon channel, gate metal or fixed charge, and the layer was put at the interface by hand. The potentials have no explicit long-range electrostatics. PET-MAD's energies favour large dipoles more than r²SCAN's do, so it probably exaggerates differences between layers. The slab's free faces can set its gap. The melt's height is fixed by an assumed volume for each oxide, which the added thickness mostly repeats.", "note": "This is one small glass. Its step scatters from glass to glass by 0.6 to 1.2 V, depending on the layer, so only the mean of many is a prediction. A state's shares are as the DFT code divides it among the atoms, and another division would give other shares.", "zero_of_the_shifts": "The blank only adds HfO₂ to HfO₂, which should shift nothing, yet its vacuum step lies 0.26 ± 0.05 V from that of the stack with no layer, for an unknown cause. So the zero of these shifts is unsure by about that much, and those from the blank were mostly more negative than the measured ones.", "threshold_shift_of_all_cells_V": {"mean": -1.422, "standard_error": 0.084, "cells": 125, "mean_from_the_stack_with_no_layer": -1.171}, "r2SCAN": {"vacuum_step_hafnia_less_silica_eV": 1.011, "slab_gap_eV": 2.307, "highest_filled_state_shares": {"O": 0.94, "Si": 0.0, "Hf": 0.06, "Rb": 0.0, "Bi": 0.0}, "lowest_empty_state_shares": {"O": 0.42, "Si": 0.01, "Hf": 0.01, "Rb": 0.05, "Bi": 0.51}, "threshold_shift_V": -2.619, "largest_force_left_eV_per_angstrom": 0.108, "dopants": {"Bi": {"effective_coordination_number": 3.07, "oxygen_bond_angstrom": 2.113, "share_of_its_oxygens_on_Si": 0.2, "share_of_its_oxygens_on_Hf": 0.7}, "Rb": {"effective_coordination_number": 5.48, "oxygen_bond_angstrom": 2.955, "share_of_its_oxygens_on_Si": 0.32, "share_of_its_oxygens_on_Hf": 0.68}}, "Si_O_Si_bridges": 46, "oxygens_on_one_Si": 4, "O_O_bonds": 0}, "structure_from_the_learned_potentials": {"cell_angstrom": [10.5, 10.5, 29.0], "elements": "O O O Si O Si O Si O O O Si Si O Si O Si O O Si O O O Si Si O O O Si Si O Si O Si O Si O Si O Si O O Si O Si O O O O Si O O O O O O O O O O Si O Si O Si O O O O O Si O Hf Hf O Hf O O O O O O Hf O Hf Hf O Hf O Hf O O O O O Hf Hf Hf O O Hf O Hf O O O O Hf Hf O O O Hf O O O Hf O O Hf O O O Hf O O O O O O Hf O Hf O O O Hf O O Hf O O Hf O Rb Rb O Rb Bi O Rb O O O Bi O Bi Bi O O", "tags": "1110100110100011111010010000001110010101011001001011010100111100100011102221121221221211112211121112121211212121221211222122212121112122121212211111111111111111", "positions_angstrom": [[2.678, 5.853, 9.751], [4.918, 2.288, 11.576], [4.606, 0.399, 9.654], [3.048, 6.274, 8.243], [5.706, 5.771, 9.548], [3.704, 4.766, 5.778], [3.866, 1.414, 7.288], [4.45, 0.806, 11.215], [0.786, 9.2, 11.938], [5.513, 8.206, 5.163], [7.761, 6.406, 11.007], [8.765, 9.824, 6.096], [5.03, 0.634, 8.105], [2.208, 0.648, 5.339], [2.299, 9.503, 11.357], [5.314, 10.322, 12.198], [5.637, 7.213, 8.773], [8.547, 8.682, 11.529], [8.42, 1.448, 9.633], [8.962, 6.721, 6.287], [2.92, 5.021, 12.356], [8.94, 5.704, 7.566], [10.147, 10.12, 5.251], [2.064, 5.006, 10.98], [7.987, 1.631, 8.082], [7.657, 6.452, 5.316], [0.04, 3.918, 8.724], [5.44, 9.821, 7.213], [5.764, 9.775, 5.606], [8.961, 4.293, 8.363], [2.884, 0.516, 11.673], [4.857, 8.881, 12.857], [0.954, 1.369, 9.141], [3.611, 1.467, 5.688], [2.461, 5.691, 5.175], [7.179, 7.905, 11.14], [8.666, 0.412, 7.285], [8.815, 1.8, 11.15], [1.766, 6.825, 7.422], [0.961, 10.247, 8.898], [6.324, 6.992, 7.36], [7.971, 4.282, 9.65], [6.142, 2.988, 12.447], [6.371, 1.542, 8.155], [6.106, 6.777, 5.755], [9.435, 0.492, 11.895], [8.414, 3.063, 7.433], [5.112, 5.533, 5.352], [2.149, 9.493, 9.742], [1.471, 6.856, 5.812], [6.429, 8.284, 9.738], [10.108, 9.658, 9.62], [4.819, 0.511, 5.011], [0.573, 5.558, 11.268], [8.879, 8.308, 6.692], [6.277, 4.447, 11.742], [3.632, 4.993, 7.398], [3.628, 3.132, 5.365], [3.419, 8.515, 12.041], [10.085, 2.788, 11.024], [9.848, 9.591, 11.212], [6.087, 7.914, 12.338], [1.202, 9.896, 5.758], [1.726, 8.403, 5.278], [6.883, 5.16, 10.455], [1.096, 9.805, 7.362], [4.09, 7.516, 8.441], [7.354, 10.024, 5.279], [7.57, 2.241, 12.051], [2.004, 3.439, 10.45], [0.658, 2.845, 9.79], [10.402, 6.494, 5.545], [4.089, 9.392, 23.555], [9.346, 9.387, 23.567], [5.236, 0.639, 23.989], [3.029, 9.166, 19.896], [1.431, 3.968, 20.359], [0.309, 2.387, 22.17], [4.021, 7.241, 16.881], [5.561, 5.891, 22.17], [5.232, 4.142, 23.984], [0.026, 3.788, 16.646], [4.085, 5.888, 23.554], [8.092, 2.387, 21.984], [5.834, 0.521, 18.232], [1.427, 0.639, 22.452], [6.32, 5.936, 18.337], [0.363, 7.813, 18.639], [9.826, 2.015, 19.108], [7.647, 5.871, 19.814], [0.312, 9.389, 22.172], [8.087, 5.891, 21.983], [4.574, 1.536, 19.397], [7.144, 0.603, 20.206], [3.795, 4.363, 18.956], [1.421, 7.638, 22.448], [7.909, 2.536, 19.694], [3.088, 2.696, 19.83], [4.418, 9.517, 18.486], [2.795, 0.644, 23.928], [3.721, 9.201, 16.539], [10.489, 7.633, 23.982], [4.396, 6.209, 18.605], [5.231, 7.639, 23.986], [2.23, 9.3, 15.17], [6.765, 4.076, 20.386], [8.05, 0.639, 23.946], [0.469, 5.743, 16.061], [4.086, 2.388, 23.557], [9.021, 7.281, 19.155], [2.834, 5.885, 21.965], [8.98, 5.517, 15.398], [1.423, 4.137, 22.45], [2.84, 9.4, 21.967], [7.023, 2.184, 17.964], [5.567, 9.392, 22.175], [0.694, 0.648, 18.461], [6.87, 7.699, 20.407], [2.792, 4.14, 23.923], [9.343, 2.385, 23.567], [0.306, 5.886, 22.167], [1.922, 9.302, 18.044], [8.046, 7.64, 23.94], [6.677, 4.14, 22.466], [10.488, 4.136, 23.984], [4.798, 8.797, 14.433], [2.839, 2.387, 21.966], [8.983, 4.411, 19.214], [2.792, 7.641, 23.918], [1.886, 0.565, 20.21], [8.063, 9.21, 19.765], [0.85, 5.838, 18.07], [9.341, 5.885, 23.566], [9.954, 9.661, 19.146], [8.045, 4.138, 23.94], [8.095, 9.397, 21.984], [0.352, 3.876, 18.734], [10.493, 0.636, 23.987], [1.452, 7.866, 20.279], [6.681, 0.64, 22.469], [0.044, 7.761, 16.542], [5.566, 2.389, 22.176], [6.676, 7.64, 22.467], [4.025, 7.442, 20.004], [6.943, 0.399, 14.588], [2.126, 2.48, 13.748], [5.956, 2.974, 14.0], [7.11, 7.429, 16.224], [8.864, 3.424, 15.446], [0.151, 0.486, 16.511], [4.584, 3.298, 16.436], [4.926, 0.345, 16.407], [7.22, 9.545, 18.031], [1.83, 2.389, 18.242], [2.868, 6.406, 13.992], [2.282, 5.048, 15.439], [0.204, 9.401, 15.198], [9.739, 5.57, 12.878], [10.088, 3.655, 13.743], [0.714, 6.642, 14.052]]}, "structure_after_r2SCAN": {"cell_angstrom": [10.5, 10.5, 29.0], "elements": "O O O Si O Si O Si O O O Si Si O Si O Si O O Si O O O Si Si O O O Si Si O Si O Si O Si O Si O Si O O Si O Si O O O O Si O O O O O O O O O O Si O Si O Si O O O O O Si O Hf Hf O Hf O O O O O O Hf O Hf Hf O Hf O Hf O O O O O Hf Hf Hf O O Hf O Hf O O O O Hf Hf O O O Hf O O O Hf O O Hf O O O Hf O O O O O O Hf O Hf O O O Hf O O Hf O O Hf O Rb Rb O Rb Bi O Rb O O O Bi O Bi Bi O O", "tags": "1110100110100011111010010000001110010101011001001011010100111100100011102221121221221211112211121112121211212121221211222122212121112122121212211111111111111111", "positions_angstrom": [[2.695, 5.855, 9.742], [4.96, 2.301, 11.594], [4.612, 0.428, 9.655], [3.048, 6.274, 8.243], [5.7, 5.781, 9.536], [3.704, 4.766, 5.778], [3.866, 1.414, 7.288], [4.467, 0.828, 11.23], [0.828, 9.198, 11.898], [5.513, 8.206, 5.163], [7.79, 6.432, 10.89], [8.765, 9.824, 6.096], [5.03, 0.634, 8.105], [2.208, 0.648, 5.339], [2.343, 9.513, 11.332], [5.345, 10.322, 12.174], [5.634, 7.223, 8.773], [8.587, 8.681, 11.485], [8.45, 1.442, 9.613], [8.962, 6.721, 6.287], [2.947, 4.971, 12.327], [8.94, 5.704, 7.566], [10.147, 10.12, 5.251], [2.106, 4.958, 10.963], [7.987, 1.631, 8.082], [7.657, 6.452, 5.316], [0.04, 3.918, 8.724], [5.44, 9.821, 7.213], [5.764, 9.775, 5.606], [8.961, 4.293, 8.363], [2.903, 0.526, 11.68], [4.886, 8.861, 12.786], [0.984, 1.383, 9.067], [3.611, 1.467, 5.688], [2.461, 5.691, 5.175], [7.217, 7.925, 11.078], [8.666, 0.412, 7.285], [8.864, 1.801, 11.127], [1.766, 6.825, 7.422], [0.989, 10.263, 8.892], [6.324, 6.992, 7.36], [7.96, 4.268, 9.634], [6.204, 3.003, 12.422], [6.371, 1.542, 8.155], [6.106, 6.777, 5.755], [9.46, 0.486, 11.873], [8.414, 3.063, 7.433], [5.112, 5.533, 5.352], [2.187, 9.522, 9.714], [1.471, 6.856, 5.812], [6.45, 8.316, 9.684], [10.136, 9.674, 9.599], [4.819, 0.511, 5.011], [0.593, 5.464, 11.194], [8.879, 8.308, 6.692], [6.327, 4.474, 11.736], [3.632, 4.993, 7.398], [3.628, 3.132, 5.365], [3.473, 8.507, 11.944], [10.152, 2.752, 10.988], [9.887, 9.592, 11.191], [6.133, 7.911, 12.273], [1.202, 9.896, 5.758], [1.726, 8.403, 5.278], [6.888, 5.172, 10.429], [1.096, 9.805, 7.362], [4.09, 7.516, 8.441], [7.354, 10.024, 5.279], [7.595, 2.24, 11.977], [2.083, 3.417, 10.35], [0.709, 2.844, 9.755], [10.402, 6.494, 5.545], [3.966, 9.266, 23.281], [9.223, 9.261, 23.293], [5.113, 0.513, 23.715], [2.942, 9.033, 19.652], [1.299, 3.828, 20.086], [0.186, 2.261, 21.896], [3.885, 7.107, 16.591], [5.438, 5.765, 21.896], [5.109, 4.016, 23.71], [-0.098, 3.69, 16.372], [3.962, 5.763, 23.28], [7.969, 2.262, 21.71], [5.718, 0.405, 18.032], [1.304, 0.513, 22.178], [6.183, 5.801, 18.064], [0.238, 7.704, 18.412], [9.715, 1.886, 18.814], [7.518, 5.743, 19.556], [0.189, 9.263, 21.898], [7.964, 5.765, 21.709], [4.448, 1.405, 19.176], [7.014, 0.475, 19.926], [3.664, 4.229, 18.7], [1.298, 7.512, 22.174], [7.807, 2.419, 19.433], [2.949, 2.555, 19.58], [4.376, 9.347, 18.258], [2.672, 0.518, 23.654], [3.605, 9.104, 16.346], [10.366, 7.508, 23.708], [4.257, 6.067, 18.332], [5.108, 7.514, 23.712], [2.165, 9.069, 14.886], [6.654, 3.947, 20.105], [7.927, 0.514, 23.672], [0.376, 5.637, 15.879], [3.963, 2.263, 23.283], [8.915, 7.158, 18.926], [2.712, 5.76, 21.692], [8.868, 5.514, 15.197], [1.3, 4.011, 22.176], [2.717, 9.274, 21.693], [6.92, 2.054, 17.689], [5.444, 9.266, 21.901], [0.6, 0.53, 18.187], [6.746, 7.579, 20.116], [2.669, 4.014, 23.649], [9.22, 2.259, 23.293], [0.184, 5.76, 21.893], [1.863, 9.198, 17.773], [7.923, 7.514, 23.666], [6.554, 4.014, 22.192], [10.366, 4.01, 23.711], [4.804, 8.743, 14.354], [2.716, 2.261, 21.692], [8.85, 4.282, 18.912], [2.67, 7.515, 23.644], [1.78, 0.456, 19.914], [7.95, 9.08, 19.495], [0.737, 5.724, 17.859], [9.218, 5.759, 23.292], [9.845, 9.549, 18.844], [7.922, 4.012, 23.666], [7.972, 9.271, 21.71], [0.23, 3.743, 18.475], [10.37, 0.51, 23.713], [1.347, 7.768, 20.014], [6.558, 0.514, 22.196], [-0.061, 7.662, 16.331], [5.443, 2.264, 21.902], [6.553, 7.514, 22.193], [3.893, 7.293, 19.725], [6.948, 0.348, 14.679], [1.773, 2.308, 14.14], [6.126, 3.027, 13.986], [6.954, 7.339, 15.985], [8.614, 3.438, 15.283], [0.177, 0.389, 16.177], [4.575, 3.203, 16.303], [4.738, 0.308, 16.222], [7.13, 9.442, 17.747], [1.715, 2.276, 17.95], [2.869, 6.372, 13.983], [2.208, 4.945, 15.32], [0.139, 9.232, 14.949], [9.695, 5.544, 12.752], [9.859, 3.597, 13.574], [0.687, 6.575, 13.918]]}, "run_times": ["melt and quench of 2 cells with the learned potential PET-MAD, 64 runs (160 atoms): 1,852 to 6,949 s each on 4 vCPUs (AMD EPYC, Intel Xeon).", "r²SCAN relaxation, 125 runs (160 atoms): 99 to 931 s each on 16 vCPUs (AMD EPYC, Intel Xeon).", "HSE06 single point, 3 runs (160 atoms): 389 to 431 s each on 16 vCPUs (AMD EPYC)."]}